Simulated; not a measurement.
{"formula": "AgCu2Se3", "space_group": "Cc", "property": "electric field gradients and quadrupole couplings", "method": {"name": "r²SCAN", "program": "dft", "known_error": "In our tests on 74 crystals, 83 quadrupole couplings of various elements lay typically 10% from the measured ones, and within 25% four times in five, though small ones can be far off."}, "caution": "Some of these results are doubtful; see the notes after them.", "values": {"sites": null}, "structure": {"cell": {"a": 6.844, "b": 12.017, "c": 6.747, "beta": 109.38}, "sites": [["Ag", "4a", 0, 0.0822, 0], ["Cu", "4a", 0.0048, 0.2525, 0.524], ["Cu", "4a", 0.0058, 0.4176, 0.0203], ["Se", "4a", 0.0998, 0.4173, 0.3883], ["Se", "4a", 0.1419, 0.2646, 0.8909], ["Se", "4a", 0.1448, 0.1001, 0.4042]], "relaxed_in": "r²SCAN", "starting_structure": "a calculated one from the Alexandria database"}, "ground_state": {"method": "r²SCAN", "program": "dft", "energy_above_hull_meV_per_atom": 65, "magnetic_order": "none"}, "notes_on_the_results": {"notes": ["The gradients are for atoms at rest. Vzz is the tensor's principal value of largest size, in 10²¹ V/m², and η its asymmetry. C_Q is the size of eQVzz/h, for ⁶³Cu, which has spin 3/2 and Q = −220 mb (Stone, IAEA, INDC(NDS)-0833, 2021). A site's number counts its element's sites in the structure's order. None is given as a value, since a gradient at Cu didn't settle.", "The gradient at Cu1 didn't settle, since its Vzz of about +0.52 changes by 0.14 on a coarser mesh of k-points.", "At Cu2, Vzz = +1.12 at 14° to its shortest bond (to Se) and η = 0.54, so ⁶³Cu has C_Q = 5.98 MHz and its NQR line at 3.13 MHz. A coarser mesh of k-points changes it by 11%.", "By Löwdin's projections, Cu2's d orbitals hold 9.61 electrons, and dxy + dx²−y² − (dxz + dyz)/2 − dz² is 0.00, with z along the axis of Vzz. These counts move charge from anions to cations, so they compare only between sites with like neighbours, and to about 0.03 electron. A positive imbalance makes Vzz more positive, but uneven p orbitals, which aren't counted, often outweigh it.", "Vzz at other sites: Ag +3.16, Se1 −3.99, Se2 −3.92, Se3 +5.91 (with η = 0.90, so of unsure sign).", "At another element's site that isn't called unsure, a coarser mesh of k-points may change the gradient by up to a quarter, or by 0.04 × 10²¹ V/m² where it is small."]}, "run_times": {"this_property": ["r²SCAN single point with electric field gradients, 2 runs (12 atoms): 33 s (768 k-points) and 36 s (360 k-points) on 16 vCPUs.", "r²SCAN single point (12 atoms, 360 k-points): 27 s on 16 vCPUs (AMD EPYC).", "Together these used 26 vCPU-minutes."]}}